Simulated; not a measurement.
{"formula": "Rb2Al2O(AsO4)2", "space_group": "P-1", "property": "spin–orbit splittings at the band edges", "method": {"name": "r²SCAN with spin–orbit coupling", "program": "dft", "known_error": "In our tests on 11 semiconductors with no atom heavier than tellurium, r²SCAN's split-off energies were typically 5% under the measured ones (in Carrier and Wei, arXiv:cond-mat/0403409), while its gaps are usually too narrow, and its spin splittings have had only one test against measurement (Sakano et al., arXiv:1205.3005)."}, "notes": ["The bands, and so the gap, were made self-consistent with spin–orbit coupling, with no atom moved.", "The crystal has an inversion, which with time reversal keeps every level twofold, so no band's spins are split.", "Coordinates of k are in the reciprocal axes of the conventional cell.", "The remaining notes are on the crystal's structure and ground state.", "The gap in r²SCAN is typically 20 to 30% too narrow, by our tests."], "caution": "The crystal's structure or ground state is in some doubt; see the notes after the results.", "structure": {"cell": {"a": 4.954, "b": 7.191, "c": 7.826, "alpha": 96.04, "beta": 107.45, "gamma": 108.18}, "sites": [["Rb", "2i", 0.2059, 0.8093, 0.6567], ["Al", "2i", 0.174, 0.2344, 0.9774], ["As", "2i", 0.3761, 0.6558, 0.2365], ["O", "1a", 0, 0, 0], ["O", "2i", 0.0313, 0.6775, 0.2008], ["O", "2i", 0.3023, 0.4048, 0.1913], ["O", "2i", 0.3919, 0.2261, 0.5549], ["O", "2i", 0.496, 0.7564, 0.0722]], "relaxed_in": "r²SCAN", "starting_structure": "a calculated one from the Open Quantum Materials Database"}, "values": {"r²SCAN_gap_without_the_coupling_eV": 4.65, "r²SCAN_gap_with_the_coupling_eV": 4.66, "valence_top_at": "zone-boundary point k = (−0.5, 0.5, 0.5)", "conduction_bottom_at": "Γ", "valence_spin_splitting_meV": 0, "valence_spin_splitting_coefficient_α_eV_Å": 0, "conduction_spin_splitting_meV": 0, "conduction_spin_splitting_coefficient_α_eV_Å": 0}, "ground_state": {"method": "r²SCAN", "program": "dft", "energy_above_hull_meV_per_atom": 21, "magnetic_order": "none"}, "notes_on_the_results": {"notes": ["Without the coupling, neither edge is a threefold level that lies clear of the other bands, so no split-off energy is given.", "The remaining notes are on the crystal's structure and ground state.", "The crystal lies 21 meV per atom above another structure of this formula, one built by analogy with a form of Rb₂Cr₂As₂O₉, in space group Pnma."]}, "run_times": {"this_property": ["r²SCAN+SOC single point with band energies (15 atoms, 45 k-points, with a search for the band edges over many further k-points): 9 s on 16 vCPUs (AMD EPYC)."]}}